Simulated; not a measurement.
{"formula": "Mn4AuZnN2", "space_group": "Amm2", "property": "electric field gradients and quadrupole couplings", "method": {"name": "r²SCAN", "program": "dft", "known_error": "These runs use the DFT code's usual PAW data, as the ground state did."}, "notes": ["The gradients are for atoms at rest. Vzz is the tensor's principal value of largest size. A coupling is the size of eQVzz/h, for the isotope's tabulated quadrupole moment Q (Stone, IAEA, INDC(NDS)-0833, 2021). A site's number counts its element's sites in the structure's order.", "Spin–orbit coupling is left out, which can move the gradients at and beside Au. In our tests it moved some heavy elements' by next to nothing, and Bi's in Bi₂Se₃ by over half.", "The gradients are those of the magnetic state, whose order, uneven filling of the orbitals or slight distortion can give a site a gradient or an asymmetry that the structure's symmetry forbids. Where it makes a site's atoms differ, the largest is given. An NQR line leaves out the hyperfine field of that order, which would split it.", "The remaining notes are on the crystal's structure and ground state.", "r²SCAN can give a metal moments that are too large, or that the real one lacks, and can choose the wrong order.", "r²SCAN's large moments on Mn made several metals' volumes over 5% too large in our tests."], "caution": "Some of these results are doubtful; see the notes after them.", "structure": {"cell": {"a": 13.317, "b": 3.02, "c": 4.915}, "sites": [["Mn", "4c", 0.1684, 0, 0], ["Mn", "4c", 0.3404, 0, 0.3298], ["Au", "2a", 0, 0, 0.3381], ["Zn", "2b", 0.5, 0, 0.9848], ["N", "4c", 0.2542, 0, 0.6612]], "relaxed_in": "r²SCAN", "starting_structure": "a calculated one from the Open Quantum Materials Database"}, "values": {"sites": {"Mn1": {"Vzz_1e21_V_per_m2": -1.35, "asymmetry": 0.68, "isotope": "55Mn", "quadrupole_coupling_size_MHz": 10.8, "highest_NQR_line_MHz": 3.0}, "Mn2": {"Vzz_1e21_V_per_m2": 1.62, "asymmetry": 0.29, "isotope": "55Mn", "quadrupole_coupling_size_MHz": 12.9, "highest_NQR_line_MHz": 3.81}, "Au": {"Vzz_1e21_V_per_m2": 6.31, "asymmetry": 0.46, "Vzz_axis": "along b (towards a neighbouring Au)", "isotope": "197Au", "quadrupole_coupling_size_MHz": 83.5, "highest_NQR_line_MHz": 43.2}, "Zn": {"Vzz_1e21_V_per_m2": -5.54, "asymmetry": 0.07, "isotope": "67Zn", "quadrupole_coupling_size_MHz": 16.4, "highest_NQR_line_MHz": 4.9}, "N": {"Vzz_1e21_V_per_m2": 1.21, "asymmetry": 0.02, "isotope": "14N", "quadrupole_coupling_size_MHz": 0.597, "highest_NQR_line_MHz": 0.45}}}, "ground_state": {"method": "r²SCAN", "program": "dft", "energy_above_hull_meV_per_atom": 64, "magnetic_order": "antiferromagnetic"}, "notes_on_the_results": {"notes": ["At Au, a coarser mesh of k-points changes the gradient by 6%.", "By Löwdin's projections in the DFT code, Au's d orbitals hold 9.70 electrons, and dxy + dx²−y² − (dxz + dyz)/2 − dz² is −0.02, with z along the axis of Vzz. These counts move charge from anions to cations, so they compare only between sites with like neighbours, and to about 0.03 electron. A positive imbalance makes Vzz more positive, but uneven p orbitals, which aren't counted, often outweigh it.", "The gradient at Au is less sure than the known error says. Those of linear gold(I) were 11 to 38% too small, and those of square-planar gold(III) up to 1.9 mm/s off, most of all where the measured one is near zero.", "At Mn1, Mn2, Zn and N, a coarser mesh of k-points may change the gradient by up to a quarter, or by 0.04 × 10²¹ V/m² where it is small.", "The remaining notes are on the crystal's structure and ground state.", "The crystal's relaxation began in space group P-6m2 with 8 atoms in the primitive cell, and didn't keep that symmetry."]}, "run_times": {"this_property": ["r²SCAN single point with electric field gradients (16 atoms, 968 k-points, spin-polarised): 3.0 min on 16 vCPUs (Intel Xeon).", "r²SCAN single point with electric field gradients on a coarser k-mesh as a check (16 atoms, 468 k-points, spin-polarised): 58 s on 16 vCPUs (Intel Xeon).", "r²SCAN single point (16 atoms, 468 k-points, spin-polarised): 1.9 min on 16 vCPUs (Intel Xeon).", "Together these used 94 vCPU-minutes."]}}